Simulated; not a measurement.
{"formula": "BaZnS2", "space_group": "Pnma", "property": "effective masses", "method": {"name": "r²SCAN+rVV10 without spin–orbit coupling or phonons, as the bare bands' conductivity masses, averaged over each edge's carriers at 300 K", "program": "The DFT code and BoltzTraP2 26.3.1", "known_error": "In our tests against HSE06 with spin–orbit coupling, r²SCAN's mean masses were 8% off for the electrons of 12 semiconductors and 13% off for the holes of nine, which were mostly too light."}, "notes": ["A carrier's mass is the harmonic mean over directions.", "The distance to the next band is the least at one k-point, among the states within 0.1 eV of the edge.", "The remaining notes are on the crystal's structure and ground state.", "The gap in r²SCAN+rVV10 is typically 20 to 30% too narrow, by our tests."], "caution": "The crystal's structure or ground state is in some doubt; see the notes after the results.", "structure": {"cell": {"a": 6.902, "b": 4.039, "c": 14.759}, "sites": [["Ba", "4c", 0.0511, 0.25, 0.1559], ["Zn", "4c", 0.3909, 0.25, 0.9362], ["S", "4c", 0.2206, 0.25, 0.5179], ["S", "4c", 0.2723, 0.25, 0.7955]], "relaxed_in": "r²SCAN+rVV10", "starting_structure": "a calculated one from the Alexandria database"}, "values": {"electron_mass_mₑ": 0.52, "electron_masses_by_direction_mₑ": {"along b": 0.25, "along c": 0.91, "along a": 1.7}, "electron_density_of_states_mass_mₑ": 0.72, "effective_density_of_conduction_states_at_300_K_per_cm3": 1.5e+19, "conduction_bottom_at": "Γ", "distance_to_the_next_conduction_band_eV": 0.23, "hole_mass_mₑ": 2.7, "hole_masses_by_direction_mₑ": {"along a": 1.5, "along c": 3.7, "along b": 5.9}, "hole_density_of_states_mass_mₑ": 6.7, "effective_density_of_valence_states_at_300_K_per_cm3": 4.4e+20, "valence_top_at": "Γ", "distance_to_the_next_valence_band_eV": 0.0}, "ground_state": {"method": "r²SCAN+rVV10", "program": "dft", "energy_above_hull_meV_per_atom": 64, "magnetic_order": "none"}, "notes_on_the_results": {"notes": ["The remaining notes are on the crystal's structure and ground state.", "Another structure of this formula, one from OQMD in space group Pnma too but with its atoms arranged differently, lies 37 meV per atom below the crystal."]}, "run_times": {"this_property": ["r²SCAN+rVV10 single point with band energies, 6 runs (16 atoms, 24 k-points): from 8 s (bands at 36 k-points) to 33 s (bands at 320 k-points) on 16 vCPUs (AMD EPYC), summing to 2.6 min.", "BoltzTraP2, band interpolation and Boltzmann transport (16 atoms, 10 bands, 670 irreducible k-points): 18 s on 4 vCPUs (AMD EPYC).", "Together these used 44 vCPU-minutes."]}}